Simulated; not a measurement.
{"material": "amorphous SiO₂/largely crystalline HfO₂ with an oxide layer of 50% Mo and 50% Pm", "family": "dipole layers between amorphous silica and largely crystalline hafnia", "design": {"dopant": "Mo", "codopant": "Pm", "share": 50}, "added_cations_1e14_per_cm2": {"Mo": 3.63, "Pm": 3.63}, "method": "Learned potentials made this structure. NEP89 quenched the two films, and PET-MAD relaxed them, and then, with every mass set to 25 u, melted the middle of the stack at 5000 K, held it at 3200 K for 4.5 ps, cooled it to 1400 K in 9 ps and then to 100 K, and relaxed it. r²SCAN in our DFT code at 500 eV (PAW, Γ point, dipole correction) then relaxed it for up to 12 steps, towards 0.12 eV/Å. Atoms tagged 0 stayed where the potentials put them, and those tagged 2 moved as one body. The undoped stacks' and crystalline oxides' values were calculated beforehand in our DFT code, with the same PAW files. A threshold shift is the vacuum step of a blank, which is the same stack with a layer of HfO₂, less this stack's. The learned potential is poor for open 4f shells, so it melted La in place of Pm, and only the DFT relaxation tells the two apart. There Pm is trivalent, with its 4f electrons held in the core, so their levels are left out of the gap.", "check_against_measurements": "This method missed its check: for six elements, differences between mean shifts were 0.32 V off, where 0.25 was allowed and predicting no change gives 0.44. That supports a large change's direction, and not its size. The other quantities are unchecked. No measured shift was compared for Mo. No measured shift was compared for Pm.", "limits": "There is no silicon channel, gate metal or fixed charge, and the layer was put at the interface by hand. The potentials have no explicit long-range electrostatics. PET-MAD's energies favour large dipoles more than r²SCAN's do, so it probably exaggerates differences between layers. The slab's free faces can set its gap. The melt's height is fixed by an assumed volume for each oxide, which the added thickness mostly repeats.", "note": "This is one small glass. Its step scatters from glass to glass by 0.6 to 1.2 V, depending on the layer, so only the mean of many is a prediction. A state's shares are as our DFT code divides it among the atoms, and another division would give other shares.", "caution": "Some of these results are doubtful; see the notes after them.", "zero_of_the_shifts": "The blank only adds HfO₂ to HfO₂, which should shift nothing, yet its vacuum step lies 0.26 ± 0.05 V from that of the stack with no layer, for an unknown cause. So the zero of these shifts is unsure by about that much, and those from the blank were mostly more negative than the measured ones.", "threshold_shift_of_all_cells_V": {"mean": -0.366, "standard_error": 0.074, "cells": 124, "mean_from_the_stack_with_no_layer": -0.095}, "r2SCAN": {"vacuum_step_hafnia_less_silica_eV": -0.754, "slab_gap_eV": 2.602, "highest_filled_state_shares": {"O": 0.94, "Si": 0.01, "Hf": 0.02, "Pm": 0.02, "Mo": 0.01}, "lowest_empty_state_shares": {"O": 0.41, "Si": 0.01, "Hf": 0.0, "Pm": 0.03, "Mo": 0.55}, "threshold_shift_V": -0.542, "largest_force_left_eV_per_angstrom": 0.094, "dopants": {"Mo": {"effective_coordination_number": 4.04, "oxygen_bond_angstrom": 1.784, "share_of_its_oxygens_on_Si": 0.12, "share_of_its_oxygens_on_Hf": 0.53}, "Pm": {"effective_coordination_number": 5.94, "oxygen_bond_angstrom": 2.37, "share_of_its_oxygens_on_Si": 0.36, "share_of_its_oxygens_on_Hf": 0.55}}, "Si_O_Si_bridges": 44, "oxygens_on_one_Si": 8, "O_O_bonds": 0}, "structure_from_the_learned_potentials": {"cell_angstrom": [10.5, 10.5, 30.0], "elements": "O O Si O O O O Si O O O Si O O O Si O Si Si O O O O O O O Si O Si Si O O O Si O O Si O Si O Si O O O O Si O O Si O Si O O O O Si O O Si O O Si Si O O Si Si O Si Si O O O O Hf O O O O O O O O O Hf Hf O Hf Hf O O Hf O Hf O O O Hf O Hf Hf O O O O O O Hf Hf O O O Hf Hf O O Hf O Hf O O Hf O O O Hf O O O O Hf Hf O Hf O O O Hf O O O O Hf Hf O Pm O O O Mo O O Pm O Pm O O O Mo Mo O O Pm O O O O Mo O O", "tags": "10001001100001100100101100100110101011111001100111110011100001001111001122121112221222121112211211212121222122111212121122221221111222112111212111111111111111111111111111", "positions_angstrom": [[6.436, 9.082, 9.923], [10.329, 9.98, 5.494], [3.38, 1.358, 6.197], [6.757, 5.049, 8.39], [0.733, 9.332, 10.009], [6.169, 8.656, 5.693], [4.841, 9.188, 7.876], [3.889, 8.642, 11.849], [5.241, 1.992, 12.648], [3.032, 5.545, 5.268], [8.821, 7.913, 5.569], [7.364, 7.682, 6.237], [7.902, 3.769, 6.422], [8.381, 7.31, 10.222], [2.845, 2.276, 10.244], [0.332, 0.782, 6.312], [10.494, 8.426, 7.602], [4.081, 2.108, 9.207], [10.331, 9.633, 8.691], [9.469, 2.91, 8.418], [9.094, 4.79, 10.575], [4.723, 3.605, 9.018], [5.38, 5.464, 10.668], [5.039, 0.847, 9.646], [10.488, 4.592, 6.713], [1.016, 7.548, 5.303], [10.06, 3.76, 9.724], [3.54, 8.05, 5.931], [9.413, 3.357, 6.857], [5.589, 5.944, 12.21], [1.482, 0.601, 11.769], [0.295, 0.471, 7.915], [0.198, 2.652, 10.728], [10.304, 8.426, 5.972], [4.72, 7.323, 12.282], [1.853, 0.997, 5.876], [1.094, 9.539, 11.572], [10.31, 9.238, 12.55], [4.928, 0.634, 13.549], [6.714, 3.2, 10.574], [1.636, 2.123, 11.272], [9.912, 2.078, 5.99], [6.963, 6.157, 5.933], [7.266, 6.038, 12.266], [0.802, 4.678, 9.187], [3.625, 4.202, 6.034], [1.872, 6.428, 7.434], [2.278, 8.568, 12.119], [7.762, 8.465, 9.279], [3.918, 9.006, 10.274], [5.982, 4.343, 9.673], [4.528, 9.876, 12.652], [3.558, 1.579, 7.804], [3.666, 2.724, 5.345], [7.375, 0.778, 11.76], [5.058, 9.724, 9.387], [6.1, 0.287, 14.646], [4.324, 0.111, 5.73], [2.386, 6.914, 5.95], [5.187, 4.408, 6.402], [7.48, 7.823, 7.836], [9.84, 7.927, 13.468], [4.714, 9.126, 6.274], [2.556, 3.998, 7.258], [8.558, 8.513, 14.253], [8.613, 6.17, 11.326], [6.772, 2.254, 11.923], [1.951, 3.046, 12.618], [6.7, 4.818, 6.779], [1.29, 4.928, 7.67], [9.692, 6.68, 12.428], [8.796, 9.702, 9.151], [6.391, 5.807, 24.667], [1.14, 8.561, 22.907], [7.901, 8.074, 16.415], [1.132, 5.834, 22.715], [4.796, 7.392, 18.406], [8.202, 4.794, 18.953], [9.891, 4.579, 21.148], [4.644, 8.563, 22.895], [4.643, 0.588, 22.71], [6.391, 0.557, 24.663], [5.985, 7.022, 15.959], [2.888, 5.809, 24.661], [9.893, 9.681, 23.204], [8.139, 1.844, 24.3], [2.945, 9.773, 21.095], [8.139, 7.093, 24.297], [1.132, 0.225, 20.55], [3.796, 1.08, 14.62], [8.226, 2.36, 15.593], [4.64, 1.846, 24.294], [4.639, 3.312, 22.904], [4.429, 0.723, 20.644], [6.316, 9.39, 17.077], [9.89, 8.246, 24.732], [6.282, 7.424, 20.598], [8.386, 0.656, 20.632], [6.388, 8.248, 24.719], [4.577, 6.115, 20.587], [4.64, 7.098, 24.288], [3.672, 5.475, 16.339], [6.388, 2.998, 24.728], [6.41, 10.223, 20.958], [1.136, 3.309, 22.904], [9.888, 5.804, 24.667], [8.146, 8.558, 22.907], [9.708, 3.468, 19.527], [9.886, 4.428, 23.197], [9.887, 2.996, 24.725], [0.923, 4.525, 19.072], [2.6, 1.641, 20.221], [8.064, 6.316, 20.304], [2.887, 4.429, 23.197], [9.929, 6.99, 20.319], [2.894, 8.248, 24.718], [3.0, 8.726, 18.617], [9.894, 0.556, 24.676], [4.833, 0.254, 16.508], [3.492, 9.452, 16.751], [2.888, 2.997, 24.724], [2.893, 9.68, 23.193], [8.146, 0.582, 22.719], [4.642, 5.833, 22.712], [2.965, 4.755, 21.048], [1.139, 1.844, 24.296], [2.895, 0.556, 24.661], [4.16, 2.137, 17.001], [0.529, 7.504, 14.524], [4.616, 10.074, 18.982], [6.437, 3.613, 19.095], [6.39, 4.429, 23.198], [8.137, 3.305, 22.904], [1.137, 7.095, 24.296], [9.861, 9.826, 21.134], [10.248, 1.727, 20.381], [8.138, 5.832, 22.715], [1.093, 5.932, 20.566], [1.02, 9.957, 15.815], [1.382, 9.782, 18.85], [1.136, 0.586, 22.715], [7.638, 7.454, 18.437], [6.397, 9.681, 23.193], [6.463, 8.996, 19.11], [6.346, 4.806, 20.896], [4.213, 3.359, 15.006], [8.581, 10.317, 16.189], [9.839, 8.242, 17.102], [5.035, 2.431, 19.86], [8.311, 1.351, 17.049], [8.037, 10.324, 18.88], [2.748, 7.129, 20.05], [8.424, 0.475, 13.735], [6.163, 4.505, 16.918], [7.655, 4.709, 14.666], [7.666, 2.951, 13.061], [0.07, 1.581, 14.227], [5.284, 4.997, 13.474], [0.822, 8.325, 16.188], [0.814, 3.128, 14.124], [9.708, 2.139, 17.817], [8.487, 6.317, 15.798], [2.952, 3.284, 18.757], [1.974, 7.481, 17.274], [7.853, 2.514, 20.064], [10.099, 4.341, 14.039], [6.719, 1.857, 17.7], [5.103, 6.041, 17.128], [4.746, 4.951, 18.893], [1.866, 3.457, 15.493]]}, "structure_after_r2SCAN": {"cell_angstrom": [10.5, 10.5, 30.0], "elements": "O O Si O O O O Si O O O Si O O O Si O Si Si O O O O O O O Si O Si Si O O O Si O O Si O Si O Si O O O O Si O O Si O Si O O O O Si O O Si O O Si Si O O Si Si O Si Si O O O O Hf O O O O O O O O O Hf Hf O Hf Hf O O Hf O Hf O O O Hf O Hf Hf O O O O O O Hf Hf O O O Hf Hf O O Hf O Hf O O Hf O O O Hf O O O O Hf Hf O Hf O O O Hf O O O O Hf Hf O Pm O O O Mo O O Pm O Pm O O O Mo Mo O O Pm O O O O Mo O O", "tags": "10001001100001100100101100100110101011111001100111110011100001001111001122121112221222121112211211212121222122111212121122221221111222112111212111111111111111111111111111", "positions_angstrom": [[6.448, 9.081, 9.921], [10.329, 9.98, 5.494], [3.38, 1.358, 6.197], [6.757, 5.049, 8.39], [0.807, 9.358, 9.962], [6.169, 8.656, 5.693], [4.841, 9.188, 7.876], [3.961, 8.644, 11.854], [5.369, 1.991, 12.37], [3.032, 5.545, 5.268], [8.821, 7.913, 5.569], [7.364, 7.682, 6.237], [7.902, 3.769, 6.422], [8.364, 7.273, 10.174], [2.858, 2.329, 10.198], [0.332, 0.782, 6.312], [10.494, 8.426, 7.602], [4.099, 2.108, 9.196], [10.331, 9.633, 8.691], [9.469, 2.91, 8.418], [9.131, 4.786, 10.567], [4.723, 3.605, 9.018], [5.466, 5.387, 10.712], [5.046, 0.838, 9.624], [10.488, 4.592, 6.713], [1.016, 7.548, 5.303], [10.075, 3.746, 9.721], [3.54, 8.05, 5.931], [9.413, 3.357, 6.857], [5.687, 5.94, 12.221], [1.628, 0.628, 11.729], [0.295, 0.471, 7.915], [0.22, 2.631, 10.717], [10.304, 8.426, 5.972], [4.79, 7.306, 12.27], [1.853, 0.997, 5.876], [1.201, 9.58, 11.518], [10.385, 9.334, 12.444], [5.079, 0.727, 13.383], [6.85, 3.136, 10.371], [1.682, 2.156, 11.244], [9.912, 2.078, 5.99], [6.963, 6.157, 5.933], [7.359, 6.047, 12.281], [0.817, 4.662, 9.183], [3.625, 4.202, 6.034], [1.872, 6.428, 7.434], [2.346, 8.583, 12.107], [7.766, 8.461, 9.278], [3.951, 8.986, 10.272], [6.017, 4.308, 9.647], [4.61, 9.887, 12.631], [3.558, 1.579, 7.804], [3.666, 2.724, 5.345], [7.541, 0.748, 11.589], [5.073, 9.718, 9.384], [6.298, 0.431, 14.432], [4.324, 0.111, 5.73], [2.386, 6.914, 5.95], [5.187, 4.408, 6.402], [7.48, 7.823, 7.836], [9.921, 8.005, 13.326], [4.714, 9.126, 6.274], [2.556, 3.998, 7.258], [8.624, 8.641, 14.037], [8.673, 6.176, 11.294], [6.922, 2.214, 11.729], [2.0, 3.136, 12.551], [6.7, 4.818, 6.779], [1.29, 4.928, 7.67], [9.801, 6.757, 12.291], [8.808, 9.69, 9.165], [6.659, 6.056, 24.288], [1.409, 8.81, 22.527], [8.084, 8.127, 16.105], [1.401, 6.083, 22.336], [5.018, 7.57, 18.131], [8.454, 4.994, 18.576], [10.137, 4.797, 20.756], [4.913, 8.812, 22.515], [4.912, 0.837, 22.33], [6.66, 0.806, 24.283], [6.09, 7.205, 15.649], [3.157, 6.058, 24.281], [10.162, 9.93, 22.824], [8.408, 2.093, 23.92], [3.214, 10.007, 20.702], [8.408, 7.342, 23.917], [1.391, 0.472, 20.168], [3.999, 1.258, 14.466], [8.264, 2.415, 15.346], [4.909, 2.095, 23.914], [4.908, 3.561, 22.525], [4.694, 0.974, 20.282], [6.567, 9.558, 16.78], [10.159, 8.495, 24.352], [6.539, 7.649, 20.309], [8.658, 0.895, 20.274], [6.657, 8.498, 24.339], [4.851, 6.374, 20.228], [4.909, 7.347, 23.909], [3.804, 5.591, 16.104], [6.657, 3.248, 24.348], [6.684, 10.451, 20.596], [1.405, 3.558, 22.524], [10.156, 6.053, 24.288], [8.415, 8.807, 22.527], [9.982, 3.706, 19.109], [10.154, 4.677, 22.817], [10.156, 3.246, 24.345], [1.206, 4.743, 18.698], [2.867, 1.86, 19.836], [8.318, 6.49, 19.979], [3.156, 4.678, 22.817], [10.177, 7.214, 19.975], [3.162, 8.497, 24.338], [3.251, 8.968, 18.316], [10.162, 0.805, 24.296], [5.089, 0.52, 16.336], [3.75, 9.702, 16.488], [3.156, 3.247, 24.344], [3.162, 9.93, 22.813], [8.415, 0.832, 22.339], [4.91, 6.082, 22.332], [3.231, 4.97, 20.668], [1.407, 2.094, 23.916], [3.164, 0.806, 24.281], [4.312, 2.445, 16.792], [0.63, 7.575, 14.345], [4.907, 10.331, 18.627], [6.695, 3.79, 18.725], [6.659, 4.679, 22.819], [8.406, 3.554, 22.524], [1.406, 7.344, 23.916], [10.131, 10.073, 20.761], [10.512, 1.966, 19.974], [8.406, 6.082, 22.335], [1.339, 6.168, 20.192], [1.235, 10.049, 15.541], [1.603, 9.98, 18.494], [1.404, 0.835, 22.335], [7.842, 7.603, 18.144], [6.666, 9.93, 22.814], [6.721, 9.188, 18.788], [6.638, 5.033, 20.539], [4.094, 3.505, 14.828], [8.87, 10.434, 15.912], [10.013, 8.316, 16.849], [5.284, 2.713, 19.602], [8.477, 1.403, 16.816], [8.316, 10.526, 18.525], [2.999, 7.364, 19.764], [8.531, 0.576, 13.586], [6.36, 4.672, 16.581], [7.706, 4.627, 14.507], [7.801, 2.954, 12.845], [0.101, 1.65, 14.06], [5.416, 4.976, 13.482], [1.012, 8.437, 15.968], [0.795, 3.221, 14.001], [9.864, 2.326, 17.441], [8.57, 6.384, 15.448], [3.244, 3.593, 18.559], [2.239, 7.665, 17.025], [8.121, 2.732, 19.69], [10.053, 4.401, 13.893], [6.826, 1.92, 17.429], [5.269, 6.195, 16.818], [5.02, 5.154, 18.574], [1.838, 3.565, 15.376]]}, "notes_on_the_results": {"known_limit": "Where our DFT code holds a lanthanide's 4f shell in the core, it uses pslibrary's PAW files with an added f projector. That projector was set by agreement with VASP, so a repeat in VASP isn't wholly independent. "}, "run_times": ["melt and quench of 2 cells with the learned potential PET-MAD, 64 runs (170 atoms): 2,472 to 7,018 s each on 4 vCPUs (AMD EPYC, Intel Xeon).", "r²SCAN relaxation in our DFT code, 126 runs (170 atoms): 130 to 1,284 s each on 16 vCPUs (AMD EPYC, Intel Xeon).", "HSE06 single point in our DFT code, 4 runs (170 atoms): 498 to 1,972 s each on 16 vCPUs (AMD EPYC, Intel Xeon)."]}